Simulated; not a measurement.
{"formula": "CsCoO2", "space_group": "Cmce", "property": "band gap and magnetic moments under pressure", "method": {"name": "r²SCAN+U (U = 2.3 eV on Co), from cells of slightly less and more volume with the shape and atoms relaxed, at 0 K", "program": "dft", "known_error": "In our tests of r²SCAN on nine mostly stiff crystals without moments, the gap's dE/d ln V was on average 1.0 eV from the measured one and its dE/dP 7 meV per GPa, though a soft crystal's error per GPa can be many times that, and those tests say nothing of a magnet's slopes."}, "notes": ["The remaining notes are on the crystal's structure and ground state.", "In our tests on oxides, the gap in r²SCAN with a U missed measured ones by 0.5 eV on average, and was about as often too wide as too narrow.", "r²SCAN+U can choose the wrong magnetic order, or give one to a crystal that really has none."], "caution": "Some of these results are doubtful; see the notes after them.", "structure": {"cell": {"a": 6.128, "b": 12.189, "c": 8.286}, "sites": [["Cs", "8f", 0, 0.1635, 0.073], ["Co", "8f", 0, 0.0485, 0.6481], ["O", "8e", 0.25, 0.4156, 0.25], ["O", "8f", 0, 0.099, 0.4306]], "relaxed_in": "r²SCAN+U (U = 2.3 eV on Co)", "starting_structure": "a calculated one from the Materials Project"}, "values": {"gap_slope_with_pressure_meV_per_GPa": -19.3, "gap_slope_with_log_volume_eV": 0.72, "least_direct_gap_slope_with_log_volume_eV": 0.46, "log_moment_slope_with_log_volume": 0.05, "hydrostatic_bulk_modulus_GPa": 37.2}, "ground_state": {"method": "r²SCAN+U", "program": "dft", "energy_above_hull_meV_per_atom": 0, "band_gap_eV": 1.77, "magnetic_order": "antiferromagnetic"}, "notes_on_the_results": {"notes": ["With 2% less and more volume (steps of 0.02 in ln V), and the shape and atoms relaxed, in the same magnetic order, the pressure changes by +0.79 and −0.70 GPa, which is a bulk modulus of 37.2 GPa. Each 1% of volume changes a by 0.14%, b by 0.57% and c by 0.29%.", "The r²SCAN+U gap changes by −15 meV when squeezed and by +14 meV when stretched, so dE/d ln V is 0.72 eV and dE/dP is −19.3 meV per GPa.", "The least direct gap changes by −10 meV when squeezed and by +9 meV when stretched, so its dE/d ln V is 0.46 eV and its dE/dP is −12.4 meV per GPa.", "The integral of the spin density's size, which is 0.88 μB per atom, changes by −0.11% when squeezed and by +0.10% when stretched, so d ln m/d ln V is 0.05.", "In this method a strain lowers the structure's energy, so it is mechanically unstable, and these results are for it with its symmetry kept.", "A slope of under 1 eV in the volume is within the method's error, so even its sign is unsure."]}, "run_times": {"this_property": ["r²SCAN+U relaxation in a fixed cell, 7 runs (16 atoms, 144 k-points, spin-polarised): from 46 s (1 step) to 2.2 min (7 steps) on 16 vCPUs (AMD EPYC), summing to 9.7 min.", "r²SCAN+U single point with band energies, 3 runs (16 atoms, 144 k-points, spin-polarised): from 33 s (bands at 90 k-points) to 47 s (bands at 89 k-points) on 16 vCPUs (AMD EPYC), summing to 1.9 min.", "Together these used 3.1 vCPU-hours."]}}